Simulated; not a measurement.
{"formula": "Ir2B3", "space_group": "P6_3/mmc", "property": "electron–phonon coupling and superconductivity", "method": {"name": "Harmonic phonons and their coupling to the electrons by linear response in PBEsol, with spin–orbit coupling, and then the isotropic Eliashberg equations, with an assumed μ* of 0.13, the conventional value (arXiv:cond-mat/9604124), which we take at the phonons' root mean square energy", "program": "dft", "known_error": "In our tests on 11 heavy superconductors it gave 0.4 to 3.4 times the measured transition temperatures, and typically 0.8 times."}, "notes": ["The mesh of phonons stands for a supercell 12 Å wide. The electrons' smearing of 0.4 eV, with which the phonons were calculated, can hide a weak charge-density wave. For the sums over the Fermi surface, the phonons and their coupling were interpolated onto a much denser mesh.", "Our own script gets the gap at 0 K, which is Δ and not 2Δ, from the isotropic transition by Mitrović's fit, the coherence length from that gap, and the penetration depth from λ and the plasma energy, as means over directions for a crystal without defects.", "It's in PBEsol since we don't run r²SCAN's linear response with spin–orbit coupling."], "caution": "Some of these results are doubtful; see the notes after them.", "values": {"electron_phonon_coupling_lambda": 0.66, "lambda_by_the_element_that_moves": {"Ir": 0.55, "B": 0.11}, "three_lowest_branches_share_of_lambda_percent": 49, "most_strongly_coupled_share_of_the_zone_that_gives_half_of_lambda_percent": 40, "superconducting_temperature_K": 3.0, "superconducting_temperature_at_other_mu_star_K": {"0.10": 4.1, "0.16": 2.1}, "superconducting_temperature_anisotropic_K": 3.0, "superconducting_temperature_by_mcmillans_formula_K": 3.4, "superconducting_temperature_by_allen_and_dynes_formula_K": 3.5, "superconducting_gap_meV": 0.46, "gap_spread_percent": 38, "london_penetration_depth_nm": 63, "coherence_length_nm": 150, "sommerfeld_coefficient_with_phonon_enhancement_mJ_per_K2_per_mol_of_formula_units": 4.3, "states_of_both_spins_at_fermi_level_per_eV_per_atom": 0.22, "plasma_energy_eV": 4.0, "root_mean_square_fermi_speed_1e6_m_per_s": 0.54, "coupling_weighted_logarithmic_mean_phonon_energy_meV": 13, "coupling_weighted_root_mean_square_phonon_energy_meV": 26, "lambda_times_mean_square_phonon_energy_meV2": 450, "phonon_energy_below_which_half_of_lambda_lies_meV": 11, "highest_phonon_energy_meV": 83}, "structure": {"cell": {"a": 3.111, "c": 12.115}, "sites": [["Ir", "4f", "1/3", "2/3", 0.6389], ["B", "2c", "1/3", "2/3", 0.25], ["B", "4f", "1/3", "2/3", 0.0392]], "relaxed_in": "r²SCAN", "starting_structure": "a calculated one from the Alexandria database"}, "ground_state": {"method": "r²SCAN", "program": "dft", "energy_above_hull_meV_per_atom": 64, "magnetic_order": "none"}, "notes_on_the_results": {"notes": ["A separate calculation in r²SCAN, without spin–orbit coupling, found an imaginary harmonic phonon, of 0.9i meV. That instability is slight enough to be an error of the meshes or the functional, but it makes these values less sure.", "The values aren't for the structure given, but for the one to which it relaxes again in PBEsol without spin–orbit coupling, where its volume is 1.2% smaller.", "The anisotropic transition temperature is from equations that let the gap vary over the Fermi surface, and follow the density of states away from the Fermi level. At a quarter of that temperature, the middle 90% of the states at the Fermi level have gaps of 0.39 to 0.56 meV, a spread of 38% of their mean.", "With an eighth of the points on the mesh for the Fermi surface, λ comes out 2% lower, and the transition 0.2 K lower. The full mesh's density of states is within 3% of the converged one. The phonons' own mesh wasn't refined. At q = (0, 0, 0.5) and q = (0.5, 0, 0.5) in the reciprocal axes of the cell that is given, where a distortion would double the primitive cell, the phonons are merely interpolated, so an instability there could be missed."]}, "run_times": {"this_property": ["PBEsol single point, 2 runs (10 atoms): 5 s (128 k-points) and 10 s (1,024 k-points) on 4 vCPUs (Intel Xeon).", "PBEsol relaxation (10 atoms, 432 k-points, 6 steps): 8 s on 4 vCPUs (Intel Xeon).", "PBEsol+SOC DFPT electron–phonon coupling with its ground state, Boltzmann resistivity and Eliashberg equations (10 atoms, 432 k-points, 16-point q-mesh, 8,192-point fine k- and q-mesh): 59 min on 60 vCPUs (Intel Xeon).", "Together these used 59 vCPU-hours."]}}